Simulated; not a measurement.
{"material": "amorphous SiO₂/largely crystalline HfO₂ with an oxide layer of 75% Sr and 25% Ga", "family": "dipole layers between amorphous silica and largely crystalline hafnia", "design": {"dopant": "Sr", "codopant": "Ga", "share": 25}, "added_cations_1e14_per_cm2": {"Ga": 1.81, "Sr": 5.44}, "method": "Learned potentials made this structure. NEP89 quenched the two films, and PET-MAD relaxed them, and then, with every mass set to 25 u, melted the middle of the stack at 5000 K, held it at 3200 K for 4.5 ps, cooled it to 1400 K in 9 ps and then to 100 K, and relaxed it. r²SCAN at 500 eV (PAW, Γ point, dipole correction) then relaxed it for up to 12 steps, towards 0.12 eV/Å. Atoms tagged 0 stayed where the potentials put them, and those tagged 2 moved as one body. The undoped stacks' and crystalline oxides' values were calculated beforehand in the DFT code, with the same PAW files. A threshold shift is the vacuum step of a blank, which is the same stack with a layer of HfO₂, less this stack's.", "check_against_measurements": "This method missed its check: for six elements, differences between mean shifts were 0.32 V off, where 0.25 was allowed and predicting no change gives 0.44. That supports a large change's direction, and not its size. The other quantities are unchecked. No measured shift was compared for Ga. Measured with Sr alone, in other stacks: the most negative of five caps of unknown dose (Kirsch et al., Applied Physics Letters, 2008), whose shifts were 0.25 to 0.6 V in size (Sivasubramani et al., VLSI Symposium 2007).", "limits": "There is no silicon channel, gate metal or fixed charge, and the layer was put at the interface by hand. The potentials have no explicit long-range electrostatics. PET-MAD's energies favour large dipoles more than r²SCAN's do, so it probably exaggerates differences between layers. The slab's free faces can set its gap. The melt's height is fixed by an assumed volume for each oxide, which the added thickness mostly repeats.", "note": "This is one small glass. Its step scatters from glass to glass by 0.6 to 1.2 V, depending on the layer, so only the mean of many is a prediction. A state's shares are as the DFT code divides it among the atoms, and another division would give other shares.", "zero_of_the_shifts": "The blank only adds HfO₂ to HfO₂, which should shift nothing, yet its vacuum step lies 0.26 ± 0.05 V from that of the stack with no layer, for an unknown cause. So the zero of these shifts is unsure by about that much, and those from the blank were mostly more negative than the measured ones.", "threshold_shift_of_all_cells_V": {"mean": -0.777, "standard_error": 0.074, "cells": 128, "mean_from_the_stack_with_no_layer": -0.512}, "r2SCAN": {"vacuum_step_hafnia_less_silica_eV": -0.889, "slab_gap_eV": 4.224, "highest_filled_state_shares": {"Si": 0.0, "O": 0.94, "Hf": 0.04, "Ga": 0.0, "Sr": 0.01}, "lowest_empty_state_shares": {"Si": 0.06, "O": 0.59, "Hf": 0.12, "Ga": 0.07, "Sr": 0.17}, "threshold_shift_V": -1.085, "largest_force_left_eV_per_angstrom": 0.048, "dopants": {"Ga": {"effective_coordination_number": 3.86, "oxygen_bond_angstrom": 1.848, "share_of_its_oxygens_on_Si": 0.38, "share_of_its_oxygens_on_Hf": 0.62}, "Sr": {"effective_coordination_number": 5.39, "oxygen_bond_angstrom": 2.52, "share_of_its_oxygens_on_Si": 0.54, "share_of_its_oxygens_on_Hf": 0.46}}, "Si_O_Si_bridges": 43, "oxygens_on_one_Si": 10, "O_O_bonds": 0}, "structure_from_the_learned_potentials": {"cell_angstrom": [10.5, 10.5, 29.0], "elements": "Si Si O O O Si O Si Si O O Si O O Si O O O O O O Si O O Si Si Si Si O O O Si O O O O Si O Si O O O O O Si O O O Si O O Si O Si O O Si O O O Si O Si O O O O O Si O Si O O O O Hf O Hf O Hf O O Hf O Hf Hf O O Hf O O O Hf O Hf O Hf O O O Hf O Hf O Hf Hf O Hf O O O O O O O O O O O O Hf O O O O Hf Hf O O Hf O O O Hf Hf Hf O Hf O O Hf O O O Ga Ga O Sr O O O Sr O Sr O Sr O O O Sr Sr", "tags": "01101100010001111011011010111101100111011111110010010011101000001100010021211111222212222112121221111122111221211121212122121212122221222111221111111111111111111", "positions_angstrom": [[5.265, 9.789, 6.25], [7.548, 5.772, 9.288], [3.557, 4.595, 13.218], [4.364, 3.748, 6.655], [8.682, 5.394, 10.428], [4.269, 3.593, 12.213], [2.082, 4.79, 7.306], [4.171, 7.804, 8.264], [0.012, 1.104, 6.977], [3.741, 9.968, 11.936], [4.382, 6.175, 7.983], [0.307, 8.926, 5.986], [2.952, 1.602, 7.46], [10.158, 1.701, 13.454], [9.101, 8.61, 11.381], [8.145, 3.365, 12.972], [6.525, 5.952, 12.6], [5.263, 8.869, 7.628], [10.145, 3.326, 11.272], [9.48, 10.104, 11.844], [6.665, 4.502, 8.776], [3.687, 8.477, 11.316], [1.78, 2.931, 9.2], [0.81, 10.486, 6.089], [0.097, 0.259, 12.813], [8.231, 9.89, 6.222], [1.069, 6.871, 12.194], [6.409, 7.151, 11.601], [3.404, 2.177, 12.082], [1.366, 0.559, 11.898], [0.596, 0.721, 8.475], [6.929, 2.347, 12.502], [10.361, 4.389, 13.724], [3.448, 6.298, 5.614], [4.139, 8.991, 5.324], [7.607, 8.249, 11.899], [2.896, 0.777, 11.505], [7.074, 0.955, 13.218], [2.056, 1.378, 8.793], [2.254, 7.801, 11.608], [9.311, 8.321, 9.812], [10.102, 7.631, 12.244], [6.514, 6.814, 10.015], [5.569, 3.078, 13.074], [10.169, 4.694, 10.397], [4.735, 4.022, 10.692], [1.498, 8.148, 5.194], [10.365, 4.466, 8.782], [9.763, 3.203, 12.871], [6.758, 9.815, 5.564], [2.825, 8.132, 7.405], [5.916, 3.354, 9.751], [8.307, 6.558, 8.075], [2.994, 7.885, 5.798], [3.966, 8.259, 9.766], [2.939, 0.648, 9.891], [3.642, 9.626, 16.189], [8.932, 0.849, 6.614], [1.439, 6.795, 13.796], [9.318, 9.075, 5.296], [3.603, 5.219, 6.875], [0.397, 2.699, 6.867], [4.455, 2.186, 7.262], [5.073, 0.924, 6.425], [6.835, 2.531, 10.83], [0.786, 5.66, 11.135], [5.297, 2.321, 8.661], [10.45, 8.149, 7.404], [1.056, 3.74, 7.975], [4.949, 7.781, 12.057], [9.045, 8.014, 8.233], [8.076, 9.159, 7.656], [2.105, 5.687, 23.746], [0.496, 9.857, 14.093], [9.101, 5.687, 23.742], [9.387, 8.319, 17.452], [6.041, 2.966, 16.534], [3.949, 5.908, 19.67], [5.723, 7.068, 19.772], [7.166, 0.507, 19.65], [9.094, 2.877, 23.802], [2.1, 0.436, 23.752], [0.352, 1.728, 23.38], [0.356, 0.475, 21.796], [9.148, 3.479, 18.358], [9.108, 9.566, 22.282], [9.106, 0.438, 23.754], [0.351, 3.201, 21.994], [3.853, 6.976, 23.378], [10.347, 1.865, 18.394], [3.888, 7.305, 18.101], [5.602, 8.126, 23.805], [7.511, 6.158, 19.644], [5.598, 0.436, 23.738], [2.147, 8.342, 18.442], [7.361, 0.469, 21.796], [2.104, 4.314, 22.274], [9.117, 4.598, 20.119], [2.182, 4.54, 20.141], [3.964, 2.041, 18.111], [5.63, 3.201, 18.592], [5.47, 9.671, 20.075], [9.098, 4.312, 22.276], [7.339, 5.723, 21.796], [0.447, 5.942, 19.669], [3.836, 0.641, 19.619], [3.444, 0.45, 15.366], [5.596, 4.316, 22.278], [2.105, 2.879, 23.803], [0.694, 7.068, 17.869], [2.103, 8.129, 23.804], [8.986, 9.921, 16.445], [2.16, 9.718, 20.1], [7.609, 2.258, 18.814], [7.357, 8.447, 21.993], [8.974, 3.816, 16.382], [5.598, 5.684, 23.756], [9.036, 10.16, 20.064], [3.841, 0.467, 21.791], [2.072, 1.723, 19.753], [5.604, 9.558, 22.275], [5.596, 2.877, 23.803], [2.16, 7.052, 19.988], [3.854, 8.443, 21.985], [0.521, 9.648, 18.094], [3.848, 1.727, 23.372], [2.265, 3.272, 18.404], [3.85, 3.191, 21.977], [5.562, 4.536, 20.171], [7.352, 6.976, 23.38], [0.356, 8.447, 21.983], [0.357, 5.724, 21.791], [7.346, 3.197, 21.983], [0.414, 0.424, 19.659], [0.356, 6.98, 23.374], [2.105, 9.565, 22.276], [3.857, 5.72, 21.794], [5.631, 8.496, 18.211], [9.894, 7.432, 15.648], [9.278, 7.147, 19.571], [7.348, 1.73, 23.374], [9.108, 8.126, 23.806], [7.449, 7.653, 17.919], [7.282, 4.772, 18.188], [0.861, 8.236, 14.863], [7.186, 4.381, 16.285], [2.304, 8.612, 16.059], [4.75, 6.482, 14.28], [5.053, 8.817, 16.03], [0.472, 4.491, 18.25], [6.557, 10.288, 17.91], [8.501, 6.032, 13.823], [6.694, 5.777, 15.358], [6.934, 0.21, 15.508], [3.626, 9.864, 17.884], [0.677, 5.095, 15.837], [3.915, 4.534, 18.158], [5.51, 1.74, 20.038], [1.868, 3.043, 16.459], [0.409, 0.991, 16.076], [3.966, 2.723, 15.258]]}, "structure_after_r2SCAN": {"cell_angstrom": [10.5, 10.5, 29.0], "elements": "Si Si O O O Si O Si Si O O Si O O Si O O O O O O Si O O Si Si Si Si O O O Si O O O O Si O Si O O O O O Si O O O Si O O Si O Si O O Si O O O Si O Si O O O O O Si O Si O O O O Hf O Hf O Hf O O Hf O Hf Hf O O Hf O O O Hf O Hf O Hf O O O Hf O Hf O Hf Hf O Hf O O O O O O O O O O O O Hf O O O O Hf Hf O O Hf O O O Hf Hf Hf O Hf O O Hf O O O Ga Ga O Sr O O O Sr O Sr O Sr O O O Sr Sr", "tags": "01101100010001111011011010111101100111011111110010010011101000001100010021211111222212222112121221111122111221211121212122121212122221222111221111111111111111111", "positions_angstrom": [[5.265, 9.789, 6.25], [7.542, 5.774, 9.278], [3.474, 4.45, 13.195], [4.364, 3.748, 6.655], [8.661, 5.377, 10.43], [4.21, 3.482, 12.18], [2.082, 4.79, 7.306], [4.171, 7.804, 8.264], [0.012, 1.104, 6.977], [3.693, 9.886, 11.934], [4.382, 6.175, 7.983], [0.307, 8.926, 5.986], [2.952, 1.602, 7.46], [10.126, 1.588, 13.35], [9.075, 8.496, 11.382], [8.088, 3.222, 12.952], [6.435, 5.771, 12.465], [5.263, 8.869, 7.628], [10.048, 3.225, 11.187], [9.403, 10.001, 11.822], [6.665, 4.502, 8.776], [3.68, 8.398, 11.317], [1.782, 2.929, 9.2], [0.81, 10.486, 6.089], [0.065, 0.142, 12.732], [8.231, 9.89, 6.222], [1.082, 6.751, 12.119], [6.36, 7.052, 11.574], [3.325, 2.071, 12.086], [1.31, 0.426, 11.783], [0.596, 0.721, 8.475], [6.876, 2.234, 12.422], [10.307, 4.279, 13.604], [3.448, 6.298, 5.614], [4.139, 8.991, 5.324], [7.614, 8.068, 11.948], [2.854, 0.679, 11.466], [7.01, 0.8, 13.039], [2.056, 1.378, 8.793], [2.248, 7.696, 11.519], [9.286, 8.278, 9.809], [10.129, 7.536, 12.186], [6.497, 6.824, 9.973], [5.516, 2.948, 13.008], [10.125, 4.628, 10.378], [4.673, 3.948, 10.669], [1.498, 8.148, 5.194], [10.365, 4.466, 8.782], [9.696, 3.079, 12.787], [6.758, 9.815, 5.564], [2.825, 8.132, 7.405], [5.902, 3.355, 9.741], [8.307, 6.558, 8.075], [2.994, 7.885, 5.798], [3.997, 8.252, 9.766], [2.954, 0.619, 9.858], [3.657, 9.222, 15.977], [8.932, 0.849, 6.614], [1.451, 6.628, 13.696], [9.318, 9.075, 5.296], [3.603, 5.219, 6.875], [0.397, 2.699, 6.867], [4.455, 2.186, 7.262], [5.073, 0.924, 6.425], [6.835, 2.514, 10.774], [0.788, 5.539, 11.085], [5.297, 2.321, 8.661], [10.45, 8.149, 7.404], [1.056, 3.74, 7.975], [4.934, 7.711, 12.073], [9.045, 8.014, 8.233], [8.076, 9.159, 7.656], [1.978, 5.252, 23.488], [0.465, 9.745, 14.016], [8.974, 5.252, 23.485], [9.234, 8.017, 17.224], [5.941, 2.534, 16.273], [3.809, 5.475, 19.406], [5.584, 6.626, 19.529], [7.045, 0.079, 19.397], [8.967, 2.443, 23.544], [1.972, 0.002, 23.494], [0.225, 1.294, 23.122], [0.229, 0.04, 21.539], [9.013, 3.085, 18.165], [8.98, 9.131, 22.025], [8.978, 0.003, 23.496], [0.224, 2.766, 21.736], [3.726, 6.542, 23.12], [10.237, 1.509, 18.273], [3.746, 6.876, 17.853], [5.475, 7.692, 23.548], [7.388, 5.741, 19.391], [5.471, 0.002, 23.481], [2.028, 7.947, 18.184], [7.233, 0.035, 21.538], [1.976, 3.88, 22.017], [8.977, 4.201, 19.891], [2.057, 4.112, 19.884], [3.837, 1.634, 17.866], [5.52, 2.771, 18.333], [5.355, 9.243, 19.848], [8.971, 3.877, 22.019], [7.212, 5.288, 21.538], [0.312, 5.562, 19.427], [3.735, 0.225, 19.374], [3.855, 0.02, 15.111], [5.469, 3.882, 22.021], [1.978, 2.444, 23.545], [0.562, 6.695, 17.617], [1.976, 7.694, 23.546], [8.714, 9.591, 16.254], [2.038, 9.287, 19.837], [7.494, 1.829, 18.575], [7.23, 8.012, 21.736], [8.904, 3.164, 16.148], [5.471, 5.25, 23.499], [8.914, 9.717, 19.782], [3.714, 0.033, 21.533], [1.971, 1.282, 19.519], [5.476, 9.123, 22.017], [5.468, 2.442, 23.545], [2.033, 6.64, 19.732], [3.727, 8.008, 21.728], [0.393, 9.282, 17.808], [3.721, 1.293, 23.114], [2.109, 2.834, 18.187], [3.723, 2.756, 21.72], [5.441, 4.107, 19.891], [7.225, 6.541, 23.122], [0.229, 8.012, 21.726], [0.23, 5.289, 21.533], [7.218, 2.762, 21.726], [0.302, -0.008, 19.419], [0.228, 6.546, 23.116], [1.977, 9.13, 22.019], [3.73, 5.285, 21.537], [5.513, 8.059, 17.999], [9.815, 7.215, 15.416], [9.152, 6.742, 19.364], [7.221, 1.296, 23.116], [8.981, 7.692, 23.548], [7.339, 7.251, 17.716], [7.21, 4.349, 17.908], [0.783, 8.063, 14.7], [7.169, 3.869, 15.984], [2.254, 8.343, 15.832], [4.783, 6.198, 14.275], [4.984, 8.265, 15.859], [0.329, 4.116, 18.008], [6.374, 9.885, 17.682], [8.458, 5.898, 13.656], [6.769, 5.376, 15.193], [6.592, -0.054, 15.274], [3.562, 9.453, 17.652], [0.703, 4.846, 15.685], [3.76, 4.116, 17.873], [5.397, 1.323, 19.786], [1.69, 2.622, 16.239], [-0.146, 0.892, 15.882], [3.792, 2.358, 15.103]]}, "run_times": ["melt and quench of 2 cells with the learned potential PET-MAD, 64 runs (161 atoms): 2,079 to 7,228 s each on 4 vCPUs (AMD EPYC, Intel Xeon).", "r²SCAN relaxation, 128 runs (161 atoms): 100 to 903 s each on 16 vCPUs (AMD EPYC, Intel Xeon).", "HSE06 single point, 4 runs (161 atoms): 386 to 603 s each on 16 vCPUs (AMD EPYC)."]}